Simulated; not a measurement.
{"formula": "CuMnGaTe4", "space_group": "P4_122", "property": "electric field gradients and quadrupole couplings", "method": {"name": "r²SCAN+rVV10", "program": "dft", "known_error": "In our tests on 74 crystals, none a known magnet or with a U, 83 quadrupole couplings lay typically 10% from the measured ones, but small ones can be far off, and in four salts with nearly degenerate d orbitals Fe's Mössbauer splittings were mostly 1.6 to 3 times too large."}, "notes": ["The gradients are for atoms at rest. Vzz is the tensor's principal value of largest size. A coupling is the size of eQVzz/h, for the isotope's tabulated quadrupole moment Q (Stone, IAEA, INDC(NDS)-0833, 2021). A site's number counts its element's sites in the structure's order.", "Spin–orbit coupling is left out, which can move the gradients at and beside Te. In our tests it moved some heavy elements' by next to nothing, and Bi's in Bi₂Se₃ by over half.", "The gradients are those of the magnetic state, whose order, uneven filling of the orbitals or slight distortion can give a site a gradient or an asymmetry that the structure's symmetry forbids. Where it makes a site's atoms differ, the largest is given. An NQR line leaves out the hyperfine field of that order, which would split it.", "The remaining notes are on the crystal's structure and ground state.", "r²SCAN+rVV10 can give a metal moments that are too large, or that the real one lacks, and can choose the wrong order."], "caution": "Some of these results are doubtful; see the notes after them.", "structure": {"cell": {"a": 8.014, "c": 11.168}, "sites": [["Cu", "4c", 0.2503, 0.2503, 0.375], ["Mn", "4a", 0, 0.2435, 0], ["Ga", "4b", 0.5, 0.2536, 0], ["Te", "8d", 0.0075, 0.2454, 0.7574], ["Te", "8d", 0.2422, 0.4857, -0.0011]], "relaxed_in": "r²SCAN+rVV10", "starting_structure": "a calculated one from the Open Quantum Materials Database"}, "values": {"sites": {"Cu": {"Vzz_1e21_V_per_m2": 0.5, "asymmetry": 0.35, "Vzz_axis": "at 36° to its shortest bond (to Te)", "isotope": "63Cu", "quadrupole_coupling_size_MHz": 2.65, "highest_NQR_line_MHz": 1.35}, "Mn": {"Vzz_1e21_V_per_m2": -0.27, "asymmetry": 0.02, "isotope": "55Mn", "quadrupole_coupling_size_MHz": 2.13, "highest_NQR_line_MHz": 0.638}, "Ga": {"Vzz_1e21_V_per_m2": -0.87, "asymmetry": 0.3, "isotope": "69Ga", "quadrupole_coupling_size_MHz": 3.6, "highest_NQR_line_MHz": 1.83}, "Te1": {"Vzz_1e21_V_per_m2": -8.08, "asymmetry": 0.45}, "Te2": {"Vzz_1e21_V_per_m2": -3.05, "asymmetry": 0.74}}}, "ground_state": {"method": "r²SCAN+rVV10", "program": "dft", "energy_above_hull_meV_per_atom": 87, "magnetic_order": "ferromagnetic"}, "notes_on_the_results": {"notes": ["At Cu, a coarser mesh of k-points changes the gradient by 9%.", "By Löwdin's projections, Cu's d orbitals hold 9.77 electrons, and dxy + dx²−y² − (dxz + dyz)/2 − dz² is 0.00, with z along the axis of Vzz. These counts move charge from anions to cations, so they compare only between sites with like neighbours, and to about 0.03 electron. A positive imbalance makes Vzz more positive, but uneven p orbitals, which aren't counted, often outweigh it.", "At Mn, Ga, Te1 and Te2, a coarser mesh of k-points may change the gradient by up to a quarter, or by 0.04 × 10²¹ V/m² where it is small."]}, "run_times": {"this_property": ["r²SCAN+rVV10 single point with electric field gradients, 2 runs (28 atoms, spin-polarised): 3.7 min (72 k-points) and 6.6 min (150 k-points) on 16 vCPUs (Intel Xeon).", "r²SCAN+rVV10 single point (28 atoms, 180 k-points, spin-polarised): 10 min on 16 vCPUs (Intel Xeon).", "Together these used 5.5 vCPU-hours."]}}